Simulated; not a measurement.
{"formula": "SrCa3O4", "space_group": "Pm-3m", "property": "point defect", "of": {"defect": "interstitial O"}, "method": {"name": "r²SCAN supercell at one k-point, searched from several starting structures in PBEsol, corrected for its size, and set against HSE06's band edges", "program": "VASP 6.6.1, with our DFT code for the band edges and the permittivity, and pydefect 0.10.1 for the correction"}, "notes": ["Charges from 0 to −2 were calculated, in a supercell of 64 atoms whose images lie 9.8 Å apart. There, at one mean-value k-point, away from Γ, VASP relaxed seven defect structures with PBEsol, and then, with r²SCAN, the best at each charge that the defect held. A relaxation stops, often at its first step in the second functional, once it is predicted to gain under 4 meV more in the first or 8 meV in the second, and that gain is counted. One that runs out of steps may have up to 50 meV left. The size correction (after Kumagai and Oba) uses a static permittivity of 18.2.", "The remaining notes are on the crystal's structure and ground state.", "The gap in r²SCAN is typically 20 to 30% too narrow, by our tests."], "values": {"host_band_gap_eV": 5.03, "stable_charges": [0, -2], "further_charges_may_be_stable": true, "transition_levels": [{"charges": "0/-2", "above_valence_band_eV": 2.89, "below_conduction_band_eV": 2.14}], "formation_energy_with_fermi_level_at_valence_band_top_eV": {"0": 1.96, "-1": 4.89, "-2": 7.74}, "formation_energy_with_fermi_level_in_mid_gap_eV": 1.96, "growth_for_these_energies": {"favours_the_defect": "most", "chemical_potentials_from_elements_at_0_K_eV": {"O": -1.1}, "in_equilibrium_with": ["the phases into which the crystal would decompose, in its place", "O₂ gas at 1000 K and 1 bar"]}, "opposite_growth": {"chemical_potentials_from_elements_at_0_K_eV": {"O": -5.95}, "in_equilibrium_with": ["the phases into which the crystal would decompose, in its place", "elemental Sr", "solid SrO from the Materials Project"], "adds_to_formation_energy_eV": 4.85}, "capture_of_a_carrier": {"charge_before": -2, "captures": "hole", "zero_phonon_line_eV": 2.84, "relaxation_energy_eV": 1.25, "mean_phonon_energy_meV": 47, "huang_rhys_factor": 26.8, "classical_barrier_to_nonradiative_capture_eV": 0.51, "emission_peak_if_radiative_eV": 1.59, "emission_width_at_300_K_eV": 0.67}}, "structure": {"cell": {"a": 4.901}, "sites": [["Sr", "1a", 0, 0, 0], ["Ca", "3c", 0, 0.5, 0.5], ["O", "1b", 0.5, 0.5, 0.5], ["O", "3d", 0.5, 0, 0]], "relaxed_in": "r²SCAN", "starting_structure": "a calculated one from the Materials Project"}, "ground_state": {"method": "r²SCAN", "program": "our DFT code", "energy_above_hull_meV_per_atom": 45, "magnetic_order": "none"}, "notes_on_the_results": {"notes": ["Aligned by the mean electrostatic potential, HSE06's valence-band top lies 0.77 eV below r²SCAN's, and its conduction-band bottom 0.37 eV above r²SCAN's, whose gap is 3.88 eV with the supercell's settings. Unless it is said below, a deep level stays put while those edges move, so its depth changes by that edge's shift.", "The level (0/−2) takes more than one electron at once, but there the charge −1 lies 0.05 eV higher, so near that a negative U isn't shown.", "At a charge of −2, it has 3 Ca at 2.09 Å, 1 Sr at 2.36 Å and 1 O at 2.52 Å, and one O atom has moved 0.8 Å away from it. At a charge of 0, it has 1 O at 1.48 Å, and one O atom has moved 0.7 Å away from it.", "These energies put the crystal 45 meV per atom above its competing phases of other formulas, so it is taken as level with them, which narrows the chemical potentials' range or fixes them. From its element at 0 K, whatever else that would form, it costs 1.10 eV less.", "At a charge of −2 the defect can capture a hole from the valence-band top, which frees 2.84 eV. The atoms then move, by 1.8 amu^½ Å in mass-weighted distance, and give 1.25 eV to phonons, so the emission peaks at 1.59 eV. Of that relaxation, 0.45 eV is the correction for the cell's size, mostly for the ions' polarisation beyond it. The motion and its forces are only those within the cell. By the forces that set off that motion, the phonons' mean energy is 47 meV, and so the Huang–Rhys factor is 27. That makes the band 0.57 eV wide at half its height in the cold, and 0.67 eV at 300 K. The two states' parabolas cross 0.51 eV up, which is the classical barrier to capture without light. Any error in HSE06's gap passes into these energies. This capture is at the level (−1/−2), 2.84 eV above the valence-band top and 2.18 eV below the conduction-band bottom. That isn't among the levels above, since the state at a charge of −1 misses being stable by 0.05 eV where it comes nearest. In that state, with one unpaired electron and 91% of the atoms' spin on two O, it has 1 O at 2.08 Å and 3 Ca at 2.14 Å. Stiff modes rule the phonons' mean energy, so the Huang–Rhys factor is a lower bound. The hole is taken from its band's edge, though by this method it first traps itself in this crystal, by 0.41 eV, which would lower the zero-phonon line by as much. In our tests in GaN, this method's emission peaks were 0.15 to 0.9 eV too low.", "No run was made at a positive charge, since the search stops where PBEsol shows no level of the defect's own for more holes, so such a state isn't ruled out.", "O₂ is taken as no richer than at 1000 K and 1 bar, and all else is at 0 K. With the Fermi level less than 1.16 eV below the conduction-band bottom its energy is below zero, so it would form until it had pushed the Fermi level back.", "Each charge's spin was chosen at a k-point that splits degenerate levels, and in PBEsol unless another came close there, so a higher one may be the true one. Only its likeliest places were calculated, so a lower one may have been missed. Only the nearest neighbours are listed, so longer bonds may be left out. HSE06 often makes so wide a gap too narrow, by a few tenths of an eV or, in the widest, by over 2 eV, so levels may lie further from one edge or both than is given, and one just inside the true gap may be missed. The edges' error also passes into the formation energies of charged states, and of those with a shallow or localised carrier."], "on_the_method": {"known_error": "This sort of defect wasn't checked systematically, but donors' levels deeper than 0.1 eV were 0.4 eV from measured ones on average, and anion vacancies' 0.6 eV; formation energies were 0.5 eV off for Schottky and Frenkel pairs, nearly all in halides, and a like calculation of neutral oxygen vacancies was 0.8 eV off."}}, "run_times": {"this_property": ["Our DFT code, r²SCAN single point (8 atoms, 5×5×5 k-mesh): 4 s on 4 vCPUs (Intel Xeon 6975P-C).", "Our DFT code, HSE06 single point (8 atoms, 54 k-points): 6 s on 16 vCPUs (Intel Xeon).", "Our DFT code, r²SCAN single point with band energies (8 atoms, 256 k-points, bands at 4 k-points): 6 s on 4 vCPUs (Intel Xeon 6975P-C).", "Our DFT code, r²SCAN DFPT Γ-point phonons, permittivity and Born charges with their ground state (8 atoms, 5×5×5 k-mesh, further k-points of its own for the field's response): 37 s on 4 vCPUs (Intel Xeon Platinum 8375C).", "pydefect, finite-size charge corrections, 7 runs: 2 to 3 s each on 4 vCPUs (AMD EPYC), summing to 19 s.", "Its runs, timed or not, include those on the perfect crystal, and any on an element, but not those behind its hull of competing phases."]}}